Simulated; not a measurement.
{"property": "hyperfine couplings of a paramagnetic defect, as ESR and ENDOR would see them", "host": "rutile TiO₂", "formula": "TiO2", "defect": "Mg on a site of Ti", "symbol": "Mg_Ti", "charge": -1, "spin_S": "1/2", "method": "Every coupling is calculated by DFT, and not measured, in the plane-wave PAW program VASP 6.6.1 (a patched build), with the tensors as in Szász, Hornos, Marsman and Gali (Phys. Rev. B 88, 075202). Each is under its method's name: the screened hybrid HSE06; DD-PBE0, an unscreened hybrid with a share of 1/ε∞ = 0.143 of exact exchange (with ε∞ from r²SCAN in our DFT code); the meta-GGA r²SCAN; or the GGA PBEsol. With less exact exchange a trapped carrier tends to spread further. The cell has 144 sites, on r²SCAN's lattice from our DFT code, with the Γ point alone, a cutoff of 405 eV and the PAW files Mg_pv, O and Ti_sv. The starting structure and the spin came from an earlier search over sites, shapes and spins, in r²SCAN and HSE06 in our DFT code. HSE06 relaxed it at that spin, aiming at forces under 0.05 eV/Å. Each method was then made self-consistent at that one structure and spin, from HSE06's orbitals. The contact term includes VASP's perturbative term for the core's polarisation at O and Ti, which VASP finds with a GGA's potential in every method. It leaves out the frozen core's polarisation at Mg. The calculation is scalar-relativistic, with no spin–orbit coupling, and so has no g shift and no orbital term. It has no vibrations either. Nuclear spins, moments and abundances are from EasySpin's table, after Stone (IAEA INDC(NDS)-0658 and 0650).", "lab_check": "For nuclei other than transition-metal guests' own, the method passed its check against 73 measured couplings of 45 centres: HSE06's median error in a coupling's size was 7%, with 65 within 30%. DD-PBE0's was 7%, r²SCAN's 10% and PBEsol's 19%. HSE06's median error in 16 measured quadrupole couplings' sizes was 8%, and 58 of 71 centres had the point group of their source's model. Signs weren't checked, and many of the measured values were read from abstracts or from others' tables. Another 8 measured centres have no finished calculation.", "known_error": "In tests in HSE06 on a few centres, the largest coupling of the atom with the most spin changed by up to 7% in a cell twice as large (5 centres, in SiC, AlN, Si₃N₄ and HfO₂), by up to 3% with a higher cutoff and finer grids (9 centres), and by under 1% when relaxed further (10). In the first two of those tests, weaker couplings changed by up to 11% and 6%. All of those were at the Γ point. For five more centres in smaller cells of InGaZnO₄, In₂O₃ and ZnO, three of them at a mean-value point, the higher cutoff and finer grids changed none by over 4%. In narrower gaps the spin reaches further, and the errors are larger: for Se⁺ in Si, in PBEsol, 512 sites on a mesh changed the nearest Si's coupling by about 20%, and a weaker one by over a factor of two. Each PAW file was tested on a few small radicals or free ions, against all-electron X2C in PySCF in the same functional, with the coupling's operator by our own code. Each isotope below has VASP's error in a for the worst test with s-like spin, and for the worst with pure p or d spin, whose a comes from polarisation alone, where there was such a test. Those errors are percentages of the all-electron HSE06 value, and a positive one lies on the side away from zero. With p or d spin, much of r²SCAN's and PBEsol's difference from HSE06 in a is this error in the core's treatment, so b and the atoms' spins compare the functionals more fairly. The field gradients weren't tested in that way. Quadrupole couplings of B, Zn, Ga, Ge and In may be somewhat off. Searching 61 defects again, with three times the random moves, found a lower state at 7 of their 183 stable charges (4%).", "definitions": "Couplings are for H = S·A·I, with the state's whole spin S, and include the sign of the isotope's magnetic moment. The isotropic part a is the contact term. The axial part b is half of the dipolar principal value of largest size, so an axial tensor has a + 2b along its axis and a − b across it. At g = 2, 28.0 MHz splits a line by 1 mT. Vzz is the electric field gradient's principal value of largest size, and η is |Vxx − Vyy|/|Vzz|. In the methods other than HSE06, b and Vzz are from the principal values whose axes lie nearest to HSE06's. An atom's spin is the net spin, in electrons, of all the space that is nearer to it than to any other atom, so a vacancy's is shared among its neighbours. The parts by angular momentum are those within its PAW sphere, which misses much of a diffuse orbital and can take in some of a neighbour's. Places are in Å from the defect's middle. They and the axes are in the Cartesian frame of the primitive cell below. A small v is a vacancy.", "notes": ["In the search this charge was never the lowest, at any Fermi level in the gap, so it would be seen only out of equilibrium, as after light or irradiation."], "structure_in_HSE06": {"in_words": "One Mg lies on a 6-fold site of Ti, with 6 O at 2.03 to 2.08 Å.", "atoms_as_element_x_y_z_spin": ["Mg 0.00 0.00 0.00 0.00", "O 0.90 -0.90 -1.58 0.00", "O 0.91 -0.91 1.59 0.00", "O -1.48 -1.41 0.02 0.01", "O 1.41 1.48 0.02 0.01", "O -0.95 0.95 -1.57 0.00", "O -0.96 0.96 1.58 0.89"]}, "spin_on_all_atoms_by_element": {"HSE06": {"Mg": 0.0, "O": 1.05, "Ti": -0.05}, "DD-PBE0": {"Mg": 0.0, "O": 1.06, "Ti": -0.06}, "r²SCAN": {"Mg": 0.0, "O": 1.07, "Ti": -0.07}, "PBEsol": {"Mg": 0.0, "O": 1.1, "Ti": -0.09}}, "isotopes": {"²⁵Mg": {"I": "5/2", "γ/2π_MHz/T": -2.608, "Q_barn": 0.199, "natural_abundance_percent": 10.0, "tests_on_radicals": {"with s-like spin": {"all_electron_a_in_HSE06_MHz": -177, "VASP's_error_percent": {"HSE06": 0, "r²SCAN": -6, "PBEsol": 0}}, "VASP's_error_in_b_in_HSE06_percent": 1}}, "¹⁷O": {"I": "5/2", "γ/2π_MHz/T": -5.774, "Q_barn": -0.0256, "natural_abundance_percent": 0.038, "tests_on_radicals": {"with s-like spin": {"all_electron_a_in_HSE06_MHz": -275, "VASP's_error_percent": {"HSE06": 3, "r²SCAN": 15, "PBEsol": 6}}, "with pure p spin": {"all_electron_a_in_HSE06_MHz": -58.8, "VASP's_error_percent": {"HSE06": 5, "r²SCAN": 69, "PBEsol": 19}}, "VASP's_error_in_b_in_HSE06_percent": 2}}, "⁴⁷Ti": {"I": "5/2", "γ/2π_MHz/T": -2.404, "Q_barn": 0.302, "natural_abundance_percent": 7.44, "tests_on_radicals": {"with pure d spin": {"all_electron_a_in_HSE06_MHz": 54.8, "VASP's_error_percent": {"HSE06": 21, "r²SCAN": -7}}, "with s-like spin": {"all_electron_a_in_HSE06_MHz": -40.1, "VASP's_error_percent": {"HSE06": -18, "r²SCAN": 28, "PBEsol": -20}}, "VASP's_error_in_b_in_HSE06_percent": 6}}}, "about_the_shells": "No symmetry was imposed on the runs. The approximate point group has those of the crystal's operations that keep the nearby atoms within 0.07 Å (0.2 Å in a flexible network, if its bonds match), and the main spins and their couplings within 15%, in HSE06 or on a mesh if one was run. Spins and tensors are averaged over it, since the supercell and its k-point often have less symmetry than the defect. Where they split like nuclei by more than that, the group found is too low. A shell is the nuclei of one element that lie about as far from the defect's middle and whose principal values match within about 5% of the largest, by symmetry or by chance. Its values are their mean, and its place, neighbours and axis are those of one of them. Only the defect's own atoms, those with the most spin and the most strongly coupled are given, and none that lies nearly as close to the defect's image in the next cell. The values are for one frozen structure, whose spin can be gathered on fewer atoms than ESR finds. A real centre that hops or tunnels between like distortions shows their average, and one on another of the host's sites may differ.", "approximate_point_group": "Cs", "shells": [{"nucleus": "²⁵Mg", "count": 1, "role": "the defect's own", "place_Å": "0.00 0.00 0.00", "from_the_nearest_atom_with_the_most_spin_Å": 2.08, "neighbours": "6 O at 2.03 to 2.08 Å", "spin_on_each_atom": {"HSE06": -0.003, "DD-PBE0": -0.003, "r²SCAN": -0.004, "PBEsol": -0.002}, "spin_in_its_sphere_in_HSE06": {"s": -0.001, "p": -0.001}, "isotropic_a_MHz": {"HSE06": 2.21, "DD-PBE0": 2.1, "r²SCAN": 2.17, "PBEsol": 1.8}, "axial_b_MHz": {"HSE06": -0.27, "DD-PBE0": -0.27, "r²SCAN": -0.22, "PBEsol": -0.19}, "principal_values_in_HSE06_MHz": [2.51, 2.45, 1.66], "axis_of_b_in_HSE06": "-0.43 0.43 0.79", "quadrupole_coupling_eQVzz/h_MHz": {"HSE06": 2.63, "DD-PBE0": 2.5, "r²SCAN": 2.42, "PBEsol": 2.14}, "η_in_HSE06": 0.37}, {"nucleus": "¹⁷O", "count": 1, "role": "the one with the most spin in HSE06", "place_Å": "-0.96 0.96 1.58", "neighbours": "1 Mg at 2.08 Å and 2 Ti at 2.08 to 2.10 Å", "spin_on_each_atom": {"HSE06": 0.892, "DD-PBE0": 0.832, "r²SCAN": 0.812, "PBEsol": 0.576}, "spin_in_its_sphere_in_HSE06": {"s": 0.013, "p": 0.707}, "isotropic_a_MHz": {"HSE06": -48.7, "DD-PBE0": -39.1, "r²SCAN": -96.2, "PBEsol": -21.0}, "core's_part_of_a_in_HSE06_MHz": 112, "axial_b_MHz": {"HSE06": -131, "DD-PBE0": -123, "r²SCAN": -120, "PBEsol": -82.6}, "principal_values_in_HSE06_MHz": [-310, 82.5, 81.1], "axis_of_b_in_HSE06": "0.71 0.71 0.00", "quadrupole_coupling_eQVzz/h_MHz": {"HSE06": -14.9, "DD-PBE0": -13.8, "r²SCAN": -13.4, "PBEsol": -8.32}, "η_in_HSE06": 0.22}, {"nucleus": "¹⁷O", "count": 2, "place_Å": "1.34 1.43 2.95", "from_the_nearest_atom_with_the_most_spin_Å": 2.72, "neighbours": "3 Ti at 1.93 to 1.99 Å", "spin_on_each_atom": {"HSE06": 0.03, "DD-PBE0": 0.038, "r²SCAN": 0.04, "PBEsol": 0.045}, "spin_in_its_sphere_in_HSE06": {"s": 0.001, "p": 0.027}, "isotropic_a_MHz": {"HSE06": -7.65, "DD-PBE0": -6.89, "r²SCAN": -9.27, "PBEsol": -5.0}, "core's_part_of_a_in_HSE06_MHz": 4.46, "axial_b_MHz": {"HSE06": -5.45, "DD-PBE0": -6.59, "r²SCAN": -6.88, "PBEsol": -7.28}, "principal_values_in_HSE06_MHz": [-18.6, -2.33, -2.07], "axis_of_b_in_HSE06": "0.87 -0.13 0.47", "quadrupole_coupling_eQVzz/h_MHz": {"HSE06": 1.87, "DD-PBE0": 1.6, "r²SCAN": 1.49, "PBEsol": 1.03}, "η_in_HSE06": 0.82}, {"nucleus": "¹⁷O", "count": 2, "place_Å": "-3.22 1.43 2.96", "from_the_nearest_atom_with_the_most_spin_Å": 2.69, "neighbours": "3 Ti at 1.94 to 1.98 Å", "spin_on_each_atom": {"HSE06": 0.02, "DD-PBE0": 0.027, "r²SCAN": 0.029, "PBEsol": 0.038}, "spin_in_its_sphere_in_HSE06": {"s": 0.001, "p": 0.018}, "isotropic_a_MHz": {"HSE06": -3.67, "DD-PBE0": -3.39, "r²SCAN": -5.02, "PBEsol": -2.63}, "core's_part_of_a_in_HSE06_MHz": 3.04, "axial_b_MHz": {"HSE06": -3.83, "DD-PBE0": -4.91, "r²SCAN": -5.15, "PBEsol": -6.17}, "principal_values_in_HSE06_MHz": [-11.3, 0.22, 0.1], "axis_of_b_in_HSE06": "0.79 -0.42 -0.45", "quadrupole_coupling_eQVzz/h_MHz": {"HSE06": 1.81, "DD-PBE0": 1.54, "r²SCAN": 1.42, "PBEsol": 1.08}, "η_in_HSE06": 0.66}, {"nucleus": "¹⁷O", "count": 2, "place_Å": "-3.20 1.43 0.03", "from_the_nearest_atom_with_the_most_spin_Å": 2.76, "neighbours": "3 Ti at 1.93 to 2.01 Å", "spin_on_each_atom": {"HSE06": 0.017, "DD-PBE0": 0.022, "r²SCAN": 0.024, "PBEsol": 0.031}, "spin_in_its_sphere_in_HSE06": {"s": 0.001, "p": 0.016}, "isotropic_a_MHz": {"HSE06": -3.12, "DD-PBE0": -2.9, "r²SCAN": -4.31, "PBEsol": -2.31}, "core's_part_of_a_in_HSE06_MHz": 2.59, "axial_b_MHz": {"HSE06": -3.26, "DD-PBE0": -4.1, "r²SCAN": -4.3, "PBEsol": -5.05}, "principal_values_in_HSE06_MHz": [-9.65, 0.18, 0.11], "axis_of_b_in_HSE06": "0.78 -0.44 0.44", "quadrupole_coupling_eQVzz/h_MHz": {"HSE06": 1.76, "DD-PBE0": 1.53, "r²SCAN": 1.42, "PBEsol": 1.13}, "η_in_HSE06": 0.72}, {"nucleus": "⁴⁷Ti", "count": 1, "place_Å": "0.08 -0.09 3.04", "from_the_nearest_atom_with_the_most_spin_Å": 2.08, "neighbours": "6 O at 1.84 to 2.08 Å", "spin_on_each_atom": {"HSE06": -0.019, "DD-PBE0": -0.02, "r²SCAN": -0.021, "PBEsol": -0.018}, "spin_in_its_sphere_in_HSE06": {"s": -0.001, "p": -0.003, "d": -0.018}, "isotropic_a_MHz": {"HSE06": 3.5, "DD-PBE0": 3.07, "r²SCAN": 4.72, "PBEsol": 2.26}, "core's_part_of_a_in_HSE06_MHz": -0.98, "axial_b_MHz": {"HSE06": -0.18, "DD-PBE0": -0.17, "r²SCAN": -0.22, "PBEsol": -0.12}, "principal_values_in_HSE06_MHz": [3.83, 3.53, 3.13], "quadrupole_coupling_eQVzz/h_MHz": {"HSE06": -20.6, "DD-PBE0": -20.4, "r²SCAN": -20.2, "PBEsol": -20.7}, "η_in_HSE06": 0.04}, {"nucleus": "⁴⁷Ti", "count": 1, "place_Å": "-2.43 2.46 1.46", "from_the_nearest_atom_with_the_most_spin_Å": 2.1, "neighbours": "6 O at 1.85 to 2.10 Å", "spin_on_each_atom": {"HSE06": -0.022, "DD-PBE0": -0.024, "r²SCAN": -0.025, "PBEsol": -0.022}, "spin_in_its_sphere_in_HSE06": {"s": -0.001, "p": -0.003, "d": -0.021}, "isotropic_a_MHz": {"HSE06": 3.15, "DD-PBE0": 2.73, "r²SCAN": 4.36, "PBEsol": 2.03}, "core's_part_of_a_in_HSE06_MHz": -1.14, "axial_b_MHz": {"HSE06": -0.19, "DD-PBE0": -0.2, "r²SCAN": -0.25, "PBEsol": -0.19}, "principal_values_in_HSE06_MHz": [3.49, 3.2, 2.77], "axis_of_b_in_HSE06": "0.01 -0.01 1.00", "quadrupole_coupling_eQVzz/h_MHz": {"HSE06": -13.3, "DD-PBE0": -11.6, "r²SCAN": -11.3, "PBEsol": -6.92}, "η_in_HSE06": 0.26}, {"nucleus": "⁴⁷Ti", "count": 2, "place_Å": "2.25 2.37 4.45", "from_the_nearest_atom_with_the_most_spin_Å": 4.54, "neighbours": "6 O at 1.91 to 2.02 Å", "spin_on_each_atom": {"HSE06": 0.0, "DD-PBE0": 0.0, "r²SCAN": 0.0, "PBEsol": -0.001}, "isotropic_a_MHz": {"HSE06": -0.3, "DD-PBE0": -0.27, "r²SCAN": -0.25, "PBEsol": 0.0}, "core's_part_of_a_in_HSE06_MHz": 0.0, "axial_b_MHz": {"HSE06": -0.17, "DD-PBE0": -0.19, "r²SCAN": -0.19, "PBEsol": -0.15}, "principal_values_in_HSE06_MHz": [-0.64, -0.14, -0.13], "axis_of_b_in_HSE06": "0.49 0.55 0.68", "quadrupole_coupling_eQVzz/h_MHz": {"HSE06": -19.0, "DD-PBE0": -18.3, "r²SCAN": -18.3, "PBEsol": -16.7}, "η_in_HSE06": 0.39}], "agreement_between_methods": {"about": "Each is against HSE06. The overlap is 1 − Σ|s − s′|/Σ(|s| + |s′|) over all atoms, and is 1 where their spins are the same. The counts and the mean are over the shells above that have a principal value of 5 MHz or more in HSE06, and the mean is of the changes' sizes, in the principal value whose axis lies nearest to that of HSE06's largest.", "DD-PBE0": {"overlap_of_the_atoms'_spins": 0.94, "shells_with_the_same_sign_of_a": "4 of 4", "same_strongest_shell": true, "mean_change_in_the_largest_principal_value_percent": 12}, "r²SCAN": {"overlap_of_the_atoms'_spins": 0.91, "shells_with_the_same_sign_of_a": "4 of 4", "same_strongest_shell": true, "mean_change_in_the_largest_principal_value_percent": 26}, "PBEsol": {"overlap_of_the_atoms'_spins": 0.69, "shells_with_the_same_sign_of_a": "4 of 4", "same_strongest_shell": true, "mean_change_in_the_largest_principal_value_percent": 27}}, "host_crystal": {"space_group": "P4_2/mnm", "primitive_cell_Å": ["0.0000 0.0000 2.9532", "4.5962 0.0000 0.0000", "0.0000 4.5962 0.0000"], "supercell_matrix": [[3, 0, 2], [-3, 2, 0], [-3, 0, 2]], "nearest_image_Å": 12.8}, "run_times": ["a rough start in PBEsol or PBEsol+U, an HSE06 relaxation, and the couplings in HSE06 and then in the three other methods, in VASP (144 atoms): 6,472 s on 16 vCPUs (AMD EPYC)."]}